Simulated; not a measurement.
{"formula": "AgIr2F11", "space_group": "I4/mcm", "property": "band gap", "method": {"name": "HSE06, without phonons or spin–orbit coupling", "program": "dft", "known_error": "In our one test on a magnet of a 4d or 5d metal HSE06's gap was about 2 eV wider than the measured one, and in 44 magnetic insulators of 3d metals it missed by 0.7 eV on average."}, "notes": ["Whether the gap is direct is judged in the zone of the magnetic cell, which is twice as large as the crystal's primitive cell and folds its bands.", "HSE06 with spin–orbit coupling isn't set up here for magnets.", "Spin–orbit coupling, which is left out, may change this gap.", "An atomic sphere holds only a third to three quarters of a 4d or 5d ion's spin.", "The remaining notes are on the crystal's structure and ground state.", "The ground state's band edges weren't searched for again with spin–orbit coupling, so its gap with that may be too wide. The ground state's two gaps alone don't show whether spin–orbit coupling has inverted the bands.", "The magnetic orders were compared without spin–orbit coupling, which is strong on Ir, and can change which is lowest.", "r²SCAN can choose the wrong magnetic order, or give one to a crystal that really has none."], "caution": "Some of these results are doubtful; see the notes after them.", "values": {"band_gap_eV": 1.75, "gap_type": "direct", "least_direct_gap_eV": 1.75, "band_gap_with_spin_orbit_eV": null, "sizes_of_the_largest_moments_within_atomic_spheres_μB": {"Ir": 0.92, "F": 0.11}}, "structure": {"cell": {"a": 9.002, "c": 10.402}, "sites": [["Ag", "4a", 0, 0, 0.25], ["Ir", "8h", 0.1566, 0.6566, 0], ["F", "4d", 0, 0.5, 0], ["F", "8h", 0.3015, 0.8015, 0], ["F", "32m", 0.0544, 0.237, 0.3716]], "relaxed_in": "r²SCAN", "starting_structure": "a calculated one from the Alexandria database"}, "ground_state": {"method": "r²SCAN", "program": "dft", "energy_above_hull_meV_per_atom": 26, "band_gap_eV": 0.21, "band_gap_with_spin_orbit_eV": 0.11, "magnetic_order": "antiferromagnetic"}, "notes_on_the_results": {"notes": ["HSE06's state is the lower of two that were found with the d or f orbitals filled differently, by 35 meV per atom."]}, "run_times": {"this_property": ["HSE06 single point with band energies, 3 runs (56 atoms, 8 k-points, spin-polarised): from 60 s (bands at 5 k-points) to 7.4 min (bands at 16 k-points) on 32 vCPUs (AMD EPYC), summing to 11 min.", "PBEsol+U single point, 4 runs (56 atoms, 4 k-points, spin-polarised): 19 to 35 s each on 4 vCPUs (AMD EPYC), summing to 1.8 min.", "PBEsol+U search for the lowest filling of the orbitals (56 atoms, 4 k-points, spin-polarised, light settings): 4.9 min on 16 vCPUs (AMD EPYC).", "PBEsol+U single point (56 atoms, 4 k-points, spin-polarised): 45 s on 4 vCPUs (AMD EPYC).", "Together these used 7.2 vCPU-hours."]}}